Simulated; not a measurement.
{"formula": "BaWO4", "space_group": "I4_1/a", "property": "the gap in a hybrid made for molecules, with unscreened exchange at long range", "method": {"name": "a long-range corrected hybrid, starting from the crystal as relaxed in r²SCAN", "program": "dft", "settings": {"hybrid": "CAM-B3LYP"}, "run_in": "CAM-B3LYP", "as_run": ["The DFT code calculated the crystal as relaxed in r²SCAN, with no atom moved, in CAM-B3LYP, which has 19% exact exchange at short range and 65% at long range, with parameters fitted to molecules."], "in_general": "CAM-B3LYP (Yanai et al., 2004) and LC-ωPBE (Vydrov and Scuseria, 2006) lack a crystal's screening. Spin–orbit coupling and zero-point motion are left out. Allowing for those, in our tests CAM-B3LYP's gaps were 1 to 3 eV too wide in semiconductors and main-group oxides, and LC-ωPBE's 4 to 5, reaching 5 and 7 with partly filled d shells. CAM-B3LYP was within about 1 eV in alkali halides and alkaline-earth fluorides. The DFT code gives the levels and the moments. Our own scripts find the band edges, taking levels between the k-mesh's points from a like hybrid of shorter range."}, "notes": ["The DFT code calculated the crystal as relaxed in r²SCAN, with no atom moved, in CAM-B3LYP, which has 19% exact exchange at short range and 65% at long range, with parameters fitted to molecules."], "structure": {"origin_choice": 2, "cell": {"a": 5.644, "c": 12.687}, "sites": [["Ba", "4a", 0, 0.25, 0.125], ["W", "4b", 0, 0.25, 0.625], ["O", "16f", 0.125, 0.0196, 0.7036]], "relaxed_in": "r²SCAN", "starting_structure": "a calculated one from the Materials Project"}, "values": {"band_gap_by_CAM-B3LYP_in_eV": 9.54}, "notes_on_the_results": {"notes": ["Band gap (CAM-B3LYP): 9.54 eV, indirect, from Γ to the zone-boundary point k = (0, 0, 1). The least direct gap is 9.60 eV, at Γ. r²SCAN's own gap is 5.25 eV, and its least direct gap is 5.29 eV. Here k is in the reciprocal axes of the conventional cell."]}, "run_times": {"this_calculation": ["CAM-B3LYP single point (12 atoms, 32 k-points): 17 s on 16 vCPUs (Intel Xeon).", "The DFT code, double-range-separated hybrid single point with band energies (12 atoms, 32 k-points, bands at 5 k-points): 72 s on 16 vCPUs (Intel Xeon).", "Together these used 24 vCPU-minutes."]}}